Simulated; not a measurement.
{"formula": "CaScMg6", "space_group": "P-6m2", "property": "surface energy and work function", "of": {"face": "(1 0 -1 0)", "terminations": ["Sc, with Mg at 0.09 Å beneath it as cut", "CaMg, with 2 Mg at 1.00 Å beneath it as cut"]}, "method": {"name": "r²SCAN on a slab", "program": "dft", "known_error": "In our r²SCAN tests, work functions were 0.2 eV too low on average and up to 0.7 (37 faces of 16 crystals), and five elements' mean surface energies within 21% of measurement; compounds' are untested."}, "notes": ["The surface stress is rough: in our test on one face of a metal, it went from 0.8 to 1.9 N/m with the mesh and the thickness.", "The slab's two sides differ, so its energy and stress are their means, and any pair of numbers is in the order of the terminations.", "The slab is bare and stoichiometric. A learned potential (PET-OMat) chose its cut and starting positions, from which r²SCAN relaxed it, with its middle held. A reconstruction may have been missed, and no other thickness was tried."], "values": {"mean_surface_energy_J_per_m2": 0.79, "work_function_eV": [3.54, 2.81], "mean_tensile_surface_stress_averaged_over_directions_N_per_m": 0.1, "outer_atoms_move_out_from_slab_middle_A": [{"Sc": -0.37}, {"Ca": 0.34, "Mg": -0.36}]}, "structure": {"cell": {"a": 6.632, "c": 5.174}, "sites": [["Ca", "1a", 0, 0, 0], ["Sc", "1d", "1/3", "2/3", 0.5], ["Mg", "3j", 0.4995, 0.5005, 0], ["Mg", "3k", 0.8258, 0.1742, 0.5]], "relaxed_in": "r²SCAN", "starting_structure": "a calculated one, made by putting other elements into a structure from the Materials Project or the Crystallography Open Database and relaxing it with the learned potential PET-OMat", "slab": {"atoms": 24, "thickness_A": 17.2, "surface_cell": {"a": 5.17, "b": 6.63, "gamma": 90.0}}}, "ground_state": {"method": "r²SCAN", "program": "dft", "energy_above_hull_meV_per_atom": 41, "magnetic_order": "none"}, "notes_on_the_results": {"notes": ["The cut breaks 11.7 Ca–Mg (3.27 to 3.32 Å), 11.7 Mg–Mg (3.31 to 3.47 Å) and 11.7 Sc–Mg (3.22 to 3.32 Å) bonds per nm², for the two new faces together.", "Another cut of this face gives 0.77 J/m², as the mean of its two sides."]}, "run_times": {"this_property": ["The learned potential PET-OMat, first guess at the structure, which DFT may not use (8 atoms): 7 s on 4 vCPUs (AMD EPYC).", "The learned potential PET-OMat, screening and relaxations of candidate slabs, 3 runs (at most 112 atoms): from 19 s (1 face) to 3.1 min (12 faces) on 16 vCPUs (AMD EPYC), summing to 4.3 min.", "r²SCAN relaxation in a fixed cell, 5 runs (24 atoms, cell with vacuum, 4 steps): from 22 s to 1.9 min (both of those: 42 k-points) on 16 vCPUs, summing to 3.8 min.", "r²SCAN single point, 5 runs (24 atoms, cell with vacuum): from 25 s to 81 s (both of those: 81 k-points) on 16 vCPUs (Intel Xeon), summing to 4.0 min.", "r²SCAN single point, 3 runs (8 atoms): from 35 s (1,053 k-points) to 2.4 min (1,377 k-points) on 4 vCPUs (Intel Xeon), summing to 4.9 min.", "Together these used 3.6 vCPU-hours.", "These runs were for 5 cuts of its faces together."]}}